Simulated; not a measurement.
{"formula": "La2Zn2Ga", "space_group": "C2/m", "property": "relaxed structure and formation energy", "method": {"name": "r²SCAN", "program": "dft", "known_error": "On alloys and other crystals with few anions or none in our tests, it missed measured formation enthalpies by 0.05 eV per atom and volumes by 1.5% on average. Its competing phases and elements may have used any of our builds. Put on one zero, their energies agreed within 0.13 meV per atom in nine of ten, but about one magnetic run in fifty ended in another state."}, "notes": ["A learned potential took the relaxation's first steps, and DFT finished it. No distortion of lower symmetry was looked for, except any that an order of spins or orbitals brings, so the crystal may be unstable against one.", "The hull is built from a list of measured and predicted phases of these elements, in the same method. Most of those were relaxed by a learned potential and then loosely by DFT, which in a few left the potential's cell as it was.", "The states at the Fermi level are averaged over about 0.1 eV.", "A label such as La1 counts that element's sites, in the structure's order.", "The formation energy is relative to double hcp La, hcp Zn and α-Ga.", "Our list of phases has no other structure of this formula, so none was compared."], "structure": {"cell": {"a": 10.788, "b": 4.624, "c": 11.176, "beta": 118.61}, "sites": [["La", "4i", 0.0264, 0, 0.3408], ["La", "4i", 0.2026, 0, 0.1106], ["Zn", "4i", 0.3595, 0, 0.4453], ["Zn", "4i", 0.4965, 0, 0.1127], ["Ga", "4i", 0.2737, 0, 0.6561]], "relaxed_in": "r²SCAN", "before_relaxation": {"source": "a calculated one from the Alexandria database", "space_group": "C2/m", "cell": {"a": 10.879, "b": 4.63, "c": 11.096, "beta": 117.86}, "sites": [["La", "4i", 0.0279, 0, 0.3411], ["La", "4i", 0.2012, 0, 0.1077], ["Zn", "4i", 0.36, 0, 0.443], ["Zn", "4i", 0.4955, 0, 0.1148], ["Ga", "4i", 0.2715, 0, 0.6568]]}}, "values": {"formation_energy_eV_per_atom": -0.482, "energy_above_hull_meV_per_atom": 34, "cohesive_energy_eV_per_atom": 3.21, "band_gap_eV": 0.0, "states_at_fermi_level_per_eV_per_atom": 0.56, "unenhanced_sommerfeld_coefficient_mJ_per_K2_per_mol_of_atoms": 1.32, "density_g_per_cm3": 6.49, "volume_Å3_per_atom": 24.47, "magnetic_order": "none", "dimensions_of_bonding": 3, "is_polar": false, "nearest_neighbours_Å": {"Zn–Zn": 2.55, "Zn–Ga": 2.59, "La–Zn": 3.12}, "neighbours": {"La1": "7 Zn at 3.12 to 3.46 Å, 4 Ga (2 at 3.15 and 2 at 3.25 Å) and 4 La (2 at 3.86 and 2 at 3.94 Å)", "La2": "6 Zn at 3.16 to 3.32 Å, 2 Ga at 3.40 Å and 6 La (4 at 3.86 and 2 at 3.94 Å)", "Zn1": "1 Zn at 2.67 Å, 3 Ga (2 at 2.67 and 1 at 2.91 Å) and 6 La at 3.12 to 3.46 Å", "Zn2": "1 Zn at 2.55 Å, 1 Ga at 2.59 Å (Zn–Zn–Ga 121°) and 7 La at 3.16 to 3.34 Å", "Ga": "4 Zn (1 at 2.59, 2 at 2.67 and 1 at 2.91 Å) and 6 La (2 at 3.15, 2 at 3.25 and 2 at 3.40 Å)"}, "lowest_mixture_of_other_formulas": [{"formula": "LaZn2", "space_group": "Imma", "share_of_atoms": 0.6, "formation_energy_eV_per_atom": -0.4, "structure_is_from": "the Materials Project"}, {"formula": "LaGa", "space_group": "Cmcm", "share_of_atoms": 0.4, "formation_energy_eV_per_atom": -0.69, "structure_is_from": "the Materials Project"}], "energy_above_that_mixture_meV_per_atom": 34}, "notes_on_the_results": {"notes": ["No lower state came from starting with parallel or opposed spins."]}, "run_times": {"relaxation_and_ground_state": ["The learned potential PET-MAD, first guess at the structure, which DFT may not use (10 atoms): 13 s on 4 vCPUs (AMD EPYC).", "r²SCAN single point, 3 runs (10 atoms): from 13 s (162 k-points, light settings) to 41 s (50 k-points, spin-polarised) on 4 vCPUs (AMD EPYC), summing to 71 s.", "r²SCAN single point, 9 runs: from 11 s to 48 s (both of those: 10 atoms, 128 k-points, spin-polarised, light settings) on 16 vCPUs, summing to 3.7 min.", "r²SCAN relaxation (10 atoms, 192 k-points, 6 steps): 16 s on 16 vCPUs (AMD EPYC).", "r²SCAN single point with band energies (10 atoms, 240 k-points, bands at 278 k-points): 30 s on 16 vCPUs (AMD EPYC).", "Together these used 77 vCPU-minutes."]}}